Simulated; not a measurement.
{"formula": "Mn6O7F5", "space_group": "Cm", "property": "relaxed structure and formation energy", "method": {"name": "r²SCAN+U (U = 1.7 eV on Mn)", "program": "dft", "known_error": "On oxides and halides with a U in our tests, it missed measured formation enthalpies by 0.03 eV per atom and volumes by 1% on average. Its competing phases and elements may have used any of our builds. Put on one zero, their energies agreed within 0.13 meV per atom in nine of ten, but about one magnetic run in fifty ended in another state."}, "notes": ["A learned potential took the relaxation's first steps, and DFT finished it. No distortion of lower symmetry was looked for, except any that an order of spins or orbitals brings, so the crystal may be unstable against one.", "The hull is built from a list of measured and predicted phases of these elements, in the same method. Most of those were relaxed by a learned potential and then loosely by DFT, which in a few left the potential's cell as it was.", "The energies of the metals with a U, and of O₂, F₂ and Cl₂, each have a shift that is fitted to measured formation enthalpies.", "In our tests on fluorides of Cr and Co, the method favoured the metal's higher valence by about 0.2 eV per metal atom, which bears on the energy above the hull.", "A label such as Mn1 counts that element's sites, in the structure's order.", "The formation energy is relative to Mn's fitted energy, O₂'s fitted energy and F₂'s fitted energy.", "The relaxed crystal is itself among the listed phases, one from the Materials Project.", "Its gap is called direct or indirect in the zone of the magnetic cell, which is twice as large as the crystal's primitive cell and folds its bands.", "In our tests on oxides, the gap in r²SCAN with a U missed measured ones by 0.5 eV on average, and was about as often too wide as too narrow.", "r²SCAN+U can choose the wrong magnetic order, or give one to a crystal that really has none."], "caution": "Some of these results are doubtful; see the notes after them.", "structure": {"cell": {"a": 9.178, "b": 6.163, "c": 7.886, "beta": 117.65}, "sites": [["Mn", "2a", 0, 0, 0], ["Mn", "2a", 0.0094, 0, 0.4871], ["Mn", "2a", 0.3375, 0, 0.8335], ["Mn", "2a", 0.3496, 0, 0.3227], ["Mn", "2a", 0.666, 0, 0.1793], ["Mn", "2a", 0.6683, 0, 0.6482], ["O", "2a", 0.575, 0, 0.3909], ["O", "4b", 0.0007, 0.3025, 0.0052], ["O", "4b", 0.1734, 0.1976, 0.6608], ["O", "4b", 0.3427, 0.3048, 0.3227], ["F", "2a", 0.127, 0, 0.2973], ["F", "2a", 0.2174, 0, 0.0184], ["F", "2a", 0.4627, 0, 0.6389], ["F", "2a", 0.7684, 0, 0.9317], ["F", "2a", 0.885, 0, 0.6891]], "relaxed_in": "r²SCAN+U (U = 1.7 eV on Mn)", "before_relaxation": {"source": "a calculated one from the Materials Project", "space_group": "Cm", "cell": {"a": 9.294, "b": 6.281, "c": 7.932, "beta": 116.8}, "sites": [["Mn", "2a", 0, 0, 0], ["Mn", "2a", 0.0059, 0, 0.4911], ["Mn", "2a", 0.3374, 0, 0.8306], ["Mn", "2a", 0.3455, 0, 0.3238], ["Mn", "2a", 0.6602, 0, 0.1861], ["Mn", "2a", 0.6671, 0, 0.6511], ["O", "2a", 0.5696, 0, 0.3789], ["O", "4b", 0.0035, 0.3038, 0.0011], ["O", "4b", 0.17, 0.197, 0.6626], ["O", "4b", 0.3376, 0.306, 0.3265], ["F", "2a", 0.1214, 0, 0.2953], ["F", "2a", 0.2236, 0, 0.0236], ["F", "2a", 0.4517, 0, 0.6353], ["F", "2a", 0.7714, 0, 0.9429], ["F", "2a", 0.8921, 0, 0.6962]]}}, "values": {"formation_energy_eV_per_atom": -2.275, "energy_above_hull_meV_per_atom": 27, "band_gap_eV": 1.62, "gap_is_direct": false, "least_direct_gap_eV": 1.64, "density_g_per_cm3": 4.51, "volume_Å3_per_atom": 10.98, "magnetic_order": "antiferromagnetic", "kind_of_order_is_decided_in_this_method": true, "net_moment_μB_per_formula_unit": 0.0, "dimensions_of_bonding": 3, "is_polar": true, "nearest_neighbours_Å": {"Mn–O": 1.8, "Mn–F": 1.85}, "neighbours": {"Mn1": "2 O at 1.86 Å and 4 F at 1.93 to 2.17 Å [MnO₂F₄ octahedron, uneven bonds, angles 78 to 106°]", "Mn2 and Mn3": "4 O at 1.90 to 1.93 Å and 2 F at 2.20 to 2.35 Å [MnO₄F₂ octahedron, uneven bonds, angles 78 to 102°]", "Mn4": "3 O at 1.88 Å and 3 F (1 at 1.96, 1 at 2.13 and 1 at 2.21 Å) [MnO₃F₃ octahedron, uneven bonds, angles 78 to 107°]", "Mn5": "5 O (2 at 1.91, 2 at 1.93 and 1 at 2.18 Å) and 1 F at 2.53 Å [MnO₅F octahedron, uneven bonds, angles 78 to 101°]", "Mn6": "3 O (1 at 1.80 and 2 at 1.87 Å) and 3 F (1 at 1.85, 1 at 1.86 and 1 at 1.98 Å) [MnO₃F₃ octahedron, angles 85 to 96°]", "O1": "3 Mn (1 at 1.80, 1 at 1.88 and 1 at 2.18 Å, the nearest two 102° apart)", "O2, O3 and O4": "3 Mn at 1.86 to 1.93 Å", "F1 and F2": "3 Mn at 1.93 to 2.21 Å", "F3 and F5": "3 Mn (1 at 1.85 to 1.86 and 2 at 2.17 to 2.35 Å)", "F4": "3 Mn (1 at 1.94, 1 at 1.98 and 1 at 2.53 Å, the nearest two 101° apart)"}, "shortest_distances_of_other_pairs_Å": {"Mn–Mn": 2.86}, "lowest_mixture_of_other_formulas": [{"formula": "MnO2", "space_group": "P4_2/mnm", "share_of_atoms": 0.583, "formation_energy_eV_per_atom": -1.836, "structure_is_from": "the Materials Project"}, {"formula": "MnF2", "space_group": "P4_2/mnm", "share_of_atoms": 0.417, "formation_energy_eV_per_atom": -2.953, "structure_is_from": "the Materials Project"}], "energy_above_that_mixture_meV_per_atom": 27}, "notes_on_the_results": {"notes": ["Through its 2 to 5 O and 1 to 4 F, each Mn shares edges with 2 Mn, and corners with 8 Mn (Mn–O/F–Mn 123 to 142°).", "Another structure of this formula, one from the Materials Project in space group Amm2, lies 10 meV per atom above the crystal.", "Occupations of the d shells' natural orbitals, out of 1 for each spin, with U = 1.7 eV on Mn: Mn1, majority 1.00, 0.99 × 3, 0.42 and minority 0.24, 0.11 × 2, 0.07, 0.04; Mn2, majority 0.99 × 3, 0.97, 0.45 and minority 0.26, 0.10, 0.09, 0.07 × 2; Mn3, majority 0.99 × 3, 0.97, 0.45 and minority 0.25, 0.10, 0.09, 0.07 × 2; Mn4, majority 0.99 × 3, 0.98, 0.46 and minority 0.24, 0.11, 0.10, 0.07, 0.05. Other sites are left out.", "The electrons with a U may settle in several states, and this is the lowest that a search found in this cell."]}, "run_times": {"relaxation_and_ground_state": ["The learned potential PET-OMat, first guess at the structure, which DFT may not use (18 atoms): 11 s on 4 vCPUs (AMD EPYC).", "r²SCAN+U single point, 30 runs (18 atoms, spin-polarised): from 23 s (60 k-points, light settings) to 40 s (48 k-points) on 4 vCPUs (AMD EPYC), summing to 14 min.", "r²SCAN+U single point, 41 runs (spin-polarised): from 11 s (36 atoms, 32 k-points, light settings) to 80 s (36 atoms, 128 k-points) on 16 vCPUs (AMD EPYC), summing to 15 min.", "r²SCAN+U search for the lowest filling of the orbitals, 2 runs (spin-polarised, light settings): 56 s (36 atoms, 8 k-points) and 1.7 min (18 atoms, 15 k-points) on 4 vCPUs (AMD EPYC).", "r²SCAN+U relaxation, 8 runs (spin-polarised): from 21 s (18 atoms, 48 k-points, 8 steps) to 67 s (36 atoms, 24 k-points, 7 steps) on 16 vCPUs (AMD EPYC), summing to 5.9 min.", "r²SCAN+U single point with band energies, 3 runs (36 atoms, 128 k-points, spin-polarised): from 1.7 min (bands at 15 k-points) to 3.0 min (bands at 108 k-points) on 16 vCPUs (AMD EPYC), summing to 7.3 min.", "Together these used 8.7 vCPU-hours."]}}